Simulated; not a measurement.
{"formula": "VP2O7", "space_group": "P2_1/c", "property": "orbital make-up of the electronic states", "method": {"name": "r²SCAN+U (U = 1 eV on V), with Löwdin's projections of the states", "program": "our DFT code", "known_error": "In our tests on eleven compounds of Cr to Ni, VASP's U, which acts on other orbitals than our DFT code's, gave the d states 1 to 9 points more of the valence edge, in one made the lowest empty state another band's, and moved the d states' centre up by up to 0.4 eV and the anion's p down by up to 0.6 in the five where those were compared, while another choice of orbitals often changes a share by 10 to 60% of itself."}, "notes": ["Our DFT code projects the states on free atoms' orbitals, made orthogonal by Löwdin's method, and our own script averages over energy, so counts and shares are approximate.", "A shell's centre is the mean energy of the middle 80% of its filled states, over all its element's atoms, and its marks are the means around their 10% and 90% points. Its count includes its share of the bonds, so a formally empty shell has one too.", "What a shell has below the lowest energy that is counted, as in the 2s bands of N, O and F, is left out, so its count can be short.", "Energies are from the valence-band top, and states are counted down to −12 eV. A shell may have gaps between its marks, so its centre is a mean and needn't be a level. Weight in a distant band can pull a mark far out, and the centre too.", "The U lowers the filled states of the shell that it acts on and raises the empty ones, so these figures depend on its size.", "The shares of the highest filled and the lowest empty state are means over any states that are degenerate with them. Those within 0.3 eV can differ, since a flatter band nearby can outweigh that state.", "The rest of the states lies in shells that aren't named, such as most elements' outer s, or in no orbital, as between the atoms. Most metals' empty p shells aren't projected on, so their neighbours' counts and shares take in part of that weight.", "The remaining notes are on the crystal's structure and ground state.", "r²SCAN+U can choose the wrong magnetic order, or give one to a crystal that really has none.", "A U can give moments to a compound with one d electron that really has none, as it does the metal SrVO₃, and VO₂, whose ions really pair."], "caution": "The crystal's structure or ground state is in some doubt; see the notes after the results.", "values": {"filled_shells": {"V 3d": {"electrons_per_atom": 2.9, "centre_eV": -3.79, "lower_mark_eV": -7.7, "upper_mark_eV": -0.2}, "P 3p": {"electrons_per_atom": 1.1, "centre_eV": -6.41, "lower_mark_eV": -9.7, "upper_mark_eV": -3.1}, "O 2p": {"electrons_per_atom": 5.0, "centre_eV": -4.04, "lower_mark_eV": -7.8, "upper_mark_eV": -1.6}}, "shares_within_0.3_eV_of_the_valence_band_top_percent": {"V 3d": 62, "O 2p": 33, "P 3p": 1, "the rest": 3}, "shares_within_0.3_eV_of_the_conduction_band_bottom_percent": {"V 3d": 78, "O 2p": 17, "P 3p": 2, "the rest": 3}, "shares_of_the_highest_filled_state_percent": {"V 3d": 57, "O 2p": 39, "P 3p": 1, "the rest": 3}, "shares_of_the_lowest_empty_state_percent": {"V 3d": 83, "O 2p": 10, "P 3p": 4, "the rest": 3}, "other_spins_edge_below_the_valence_band_top_eV": 1.13, "other_spins_edge_above_the_conduction_band_bottom_eV": 0.8, "top_and_bottom_have_opposite_spins": false}, "structure": {"cell": {"a": 7.163, "b": 7.968, "c": 9.375, "beta": 110.47}, "sites": [["V", "4e", 0.2236, 0.0093, 0.2544], ["P", "4e", 0.1752, 0.7036, 0.4528], ["P", "4e", 0.4271, 0.2397, 0.5557], ["O", "4e", 0.0344, 0.5816, 0.3388], ["O", "4e", 0.1404, 0.6161, 0.8986], ["O", "4e", 0.169, 0.6817, 0.6109], ["O", "4e", 0.301, 0.1914, 0.3947], ["O", "4e", 0.3138, 0.1424, 0.12], ["O", "4e", 0.3899, 0.6512, 0.4534], ["O", "4e", 0.4845, 0.5868, 0.8456]], "relaxed_in": "r²SCAN+U (U = 1 eV on V)", "starting_structure": "a calculated one from the Materials Project"}, "ground_state": {"method": "r²SCAN+U", "program": "our DFT code", "energy_above_hull_meV_per_atom": 0, "magnetic_order": "ferromagnetic"}, "notes_on_the_results": {"notes": ["The remaining notes are on the crystal's structure and ground state.", "The gap depends on the magnetic order: on the k-points of the final runs in r²SCAN+U, an order with opposed spins at +0.8 meV per V has a gap about 0.3 eV wider than the given order's.", "The electrons with a U may settle in several states, and this is the lowest that a search found in this cell."]}, "run_times": {"this_property": ["Our DFT code, r²SCAN+U single point with density of states (40 atoms, 48 k-points, 441-point k-mesh for the density of states, spin-polarised): 9.1 min on 16 vCPUs (Intel Xeon)."]}}